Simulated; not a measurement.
{"formula": "Cs3LiNp3Se8", "space_group": "R-3m", "property": "electric field gradients and quadrupole couplings", "method": {"name": "r²SCAN+rVV10", "program": "dft", "known_error": "In our tests on 74 crystals, none a known magnet or with a U, 83 quadrupole couplings lay typically 10% from the measured ones, but small ones can be far off, and in four salts with nearly degenerate d orbitals Fe's Mössbauer splittings were mostly 1.6 to 3 times too large."}, "notes": ["The gradients are for atoms at rest. Vzz is the tensor's principal value of largest size. A coupling is the size of eQVzz/h, for the isotope's tabulated quadrupole moment Q (Stone, IAEA, INDC(NDS)-0833, 2021). A site's number counts its element's sites in the structure's order.", "Spin–orbit coupling is left out, which can move the gradients at and beside Np. In our tests it moved some heavy elements' by next to nothing, and Bi's in Bi₂Se₃ by over half.", "The remaining notes are on the crystal's structure and ground state.", "A partly filled 5f shell has several states in r²SCAN, and a calculation can end in one that is up to 0.1 eV per atom above the lowest, with another gap and another ranking of the magnetic orders.", "The ground state's moments on neptunium are the spins alone, without the orbital moments that spin–orbit coupling brings. The real moments on neptunium, and their order, may be quite different, or they may vanish.", "r²SCAN puts the filled 5f levels of neptunium too high and the empty ones too low, so the real gap may be much wider than r²SCAN's.", "r²SCAN+rVV10 can choose the wrong magnetic order, or give one to a crystal that really has none."], "caution": "Some of these results are doubtful; see the notes after them.", "values": {"sites": {"Cs": {"Vzz_1e21_V_per_m2": -12.2, "asymmetry": 0.62, "isotope": "133Cs", "quadrupole_coupling_size_MHz": 1.01, "highest_NQR_line_MHz": 0.209}, "Li": {"Vzz_1e21_V_per_m2": 0.024, "asymmetry": 0.08, "Vzz_axis": "along c", "isotope": "7Li", "quadrupole_coupling_size_MHz": 0.023, "highest_NQR_line_MHz": 0.012}, "Np": {"Vzz_1e21_V_per_m2": null}, "Se1": {"Vzz_1e21_V_per_m2": -0.8, "asymmetry": 0.84}, "Se2": {"Vzz_1e21_V_per_m2": -1.71, "asymmetry": 0.39}}}, "structure": {"cell": {"a": 8.368, "c": 25.001}, "sites": [["Cs", "9d", 0.5, 0, 0.5], ["Li", "3a", 0, 0, 0], ["Np", "9e", 0.5, 0, 0], ["Se", "6c", 0, 0, 0.27], ["Se", "18h", 0.1606, 0.8394, 0.6066]], "relaxed_in": "r²SCAN+rVV10", "starting_structure": "a calculated one from the Alexandria database"}, "ground_state": {"method": "r²SCAN+rVV10", "program": "dft", "energy_above_hull_meV_per_atom": 60, "magnetic_order": "antiferromagnetic"}, "notes_on_the_results": {"notes": ["In 10²¹ V/m², Vzz comes out as +17.1 (asymmetry 0.49) at Np. That isn't given as a value, since the f shell may be partly filled, and this calculation can't be relied on for which of its orbitals are filled.", "The gradients are those of the magnetic state, whose order, uneven filling of the orbitals or slight distortion can give a site a gradient or an asymmetry that the structure's symmetry forbids. Where it makes a site's atoms differ, the largest is given. Vzz runs from +14.4 to +17.1 at Np and from −1.71 to −1.36 at Se2. An NQR line leaves out the hyperfine field of that order, which would split it.", "Where the asymmetry is near 1, Vzz's sign and axis say little."]}, "run_times": {"this_property": ["r²SCAN+rVV10 single point with electric field gradients (30 atoms, 48 k-points, spin-polarised): 39 min on 16 vCPUs (Intel Xeon)."]}}